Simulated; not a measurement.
{"formula": "CsDyCdSe3", "space_group": "Cmcm", "property": "effective masses", "method": {"name": "r²SCAN+rVV10 without spin–orbit coupling or phonons, as the bare bands' conductivity masses, averaged over each edge's carriers at 300 K", "program": "Our DFT code and BoltzTraP2 26.3.1", "known_error": "We have no test with 4f electrons in the core, and in our tests against HSE06 with spin–orbit coupling, r²SCAN's mean masses were 8% off for the electrons of 12 semiconductors and 13% off for the holes of nine, which were mostly too light."}, "notes": ["A carrier's mass is the harmonic mean over directions.", "The distance to the next band is the least at one k-point, among the states within 0.1 eV of the edge.", "Real 4f levels, which are left out, can lie within the gap, and then take the place of a band edge.", "Coordinates of k are in the reciprocal axes of the conventional cell.", "The remaining notes are on the crystal's structure and ground state.", "Dy is calculated as trivalent, with its 4f electrons held in the core, so their moment and levels are left out. Its PAW file is pslibrary's, regenerated with an added f projector that was set by agreement with VASP.", "The gap in r²SCAN+rVV10 is usually too narrow, but the 4f levels that are left out, above all Pr's and Tb's, can really lie inside a wide gap, and make the real one narrower still."], "structure": {"cell": {"a": 4.239, "b": 15.825, "c": 11.058}, "sites": [["Cs", "4c", 0, 0.257, 0.25], ["Dy", "4a", 0, 0, 0], ["Cd", "4c", 0, 0.543, 0.25], ["Se", "4c", 0, 0.9407, 0.25], ["Se", "8f", 0, 0.3792, 0.5439]], "relaxed_in": "r²SCAN+rVV10", "starting_structure": "a measured one from the Crystallography Open Database"}, "values": {"electron_mass_mₑ": 0.56, "electron_masses_by_direction_mₑ": {"along a": 0.28, "along c": 1.1, "along b": 1.2}, "electron_density_of_states_mass_mₑ": 0.84, "effective_density_of_conduction_states_at_300_K_per_cm3": 1.9e+19, "conduction_bottom_at": "zone-boundary point k = (0, 1, 0)", "distance_to_the_next_conduction_band_eV": 0.12, "hole_mass_mₑ": 0.77, "hole_masses_by_direction_mₑ": {"along a": 0.34, "along c": 1.6, "along b": 3.6}, "hole_density_of_states_mass_mₑ": 1.2, "effective_density_of_valence_states_at_300_K_per_cm3": 3.1e+19, "valence_top_at": "Γ", "distance_to_the_next_valence_band_eV": 0.01}, "ground_state": {"method": "r²SCAN+rVV10", "program": "our DFT code", "energy_above_hull_meV_per_atom": 0, "magnetic_order_without_4f_moments": "none"}, "run_times": {"this_property": ["Our DFT code, r²SCAN+rVV10 single point with band energies, 6 runs (12 atoms, 24 k-points): from 8 s (bands at 34 k-points) to 24 s (bands at 320 k-points) on 16 vCPUs (AMD EPYC), summing to 1.8 min.", "BoltzTraP2, band interpolation and Boltzmann transport (12 atoms, 7 bands, 681 irreducible k-points): 18 s on 4 vCPUs (AMD EPYC).", "Together these used 30 vCPU-minutes."]}}